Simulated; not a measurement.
{"series": "A molecule breaks one of a surface atom's bonds (the etchant: HF; the proton's relay: none; the surface: β-Si₃N₄(0001) with 6.0 NH₂ and 6.0 NH per nm²; the site: 1; the bond: to *NH (a back bond); the atom's bonds to the solid: 3)", "what_changes": "the atom's end groups", "about": "These values are gathered from the members' own records, and the series may have further members that aren't given here. A pair of members is compared in the methods that have both. The methods disagree on it if two put it in opposite orders, each by more than any stated margin, and it's otherwise too close to tell if one is within that margin. Signs are counted likewise. A percentage is null where the mean size is within the margin. Agreement between methods doesn't show that they're right.", "quantities": [{"quantity": "the barrier from the lowest earlier minimum on the surface to the saddle, in eV", "methods_and_checks": ["Plane-wave PAW DFT on slabs in VASP 6.6.1, with no zero-point terms. A learned potential proposed the structures, r²SCAN+rVV10 converged them, and any other method is a single point on those. Where 17 saddles from the same search were set against experiments, mostly for small molecules on silicon and metals, r²SCAN+rVV10's energy from the gas was off by 0.38 eV on average (70% of their mean size), and too low in 16. Against seven measured activation energies of eliminations from silanes, halodisilanes and germanes in the gas, r²SCAN+rVV10 with zero-point terms was off by 0.18 eV on average (8%), and missed our mark on the changes between like reactions (0.28 eV off, or about 100% of their mean size). On those molecules ωB97M-V (7%) and CCSD(T) (5%) met our marks. The highest step of one atom's removal didn't predict the measured activation energies of eight whole etches of Si and SiO₂, and missed our mark. Three of those, all by halogens or their atoms, had a stage for which no path to a stable product was found, and the other five were off by 0.8 eV on average (about 80%). These checks, and any counts of repeated searches, are from calculations in our DFT code, another code. The quickest 26 of 28 steps that were searched afresh in both codes had the same sort of outcome, though in one a search found only a part of the path. Their r²SCAN+rVV10 barriers and other energies differed by a mean 0.018 eV (under 2%), and by at most 0.05 eV but for two reaction energies (0.13 and 0.28 eV), whose searches probably found different products. The other 2 weren't compared. RPBE has no dispersion term, so can put a state that dispersion binds, as it does a large adsorbed molecule, far too high. The methods' agreement is therefore also counted without it. A value “on a cluster” is a hybrid's on the slab, corrected to the named method on a cluster that is cut from it, and so isn't independent of that hybrid's."], "members": [{"member": "(CF₃)", "note": "Its own record lists a doubt. Its path passes a lower adduct in which the bond stays as a dative one (intermediate 1, 1.03 eV below the product in r²SCAN+rVV10), and like steps that are written as additions stop at that adduct.", "r²SCAN+rVV10": 2.05, "HSE06-D3(BJ)": 2.14, "rev-vdW-DF2": 2.02, "RPBE": 2.17, "ωB97M-V on a cluster": 2.11}, {"member": "(CH₃)", "note": "Its own record lists a doubt. The bond may stay as a dative one, so this is an addition across it.", "r²SCAN+rVV10": 1.39, "CCSD(T) on a cluster": 1.6, "HSE06-D3(BJ)": 1.53, "rev-vdW-DF2": 1.38, "RPBE": 1.71, "ωB97M-V on a cluster": 1.49}, {"member": "(OCH₃)", "note": "Its own record lists a doubt. The bond may stay as a dative one, so this is an addition across it.", "r²SCAN+rVV10": 1.45, "CCSD(T) on a cluster": 1.65, "HSE06-D3(BJ)": 1.55, "rev-vdW-DF2": 1.42, "RPBE": 1.68, "ωB97M-V on a cluster": 1.53}, {"member": "(OH)", "note": "Its own record lists a doubt. The bond may stay as a dative one, so this is an addition across it.", "r²SCAN+rVV10": 1.26, "CCSD(T) on a cluster": 1.44, "HSE06-D3(BJ)": 1.42, "rev-vdW-DF2": 1.27, "RPBE": 1.64, "ωB97M-V on a cluster": 1.35}, {"member": "(SH)", "note": "Its own record lists a doubt. Its path passes a lower adduct in which the bond stays as a dative one (intermediate 2, 0.52 eV below the product in r²SCAN+rVV10), and like steps that are written as additions stop at that adduct.", "r²SCAN+rVV10": 2.1, "HSE06-D3(BJ)": 2.18, "rev-vdW-DF2": 2.09, "RPBE": 2.29, "ωB97M-V on a cluster": 2.13}, {"member": "Br", "note": "The reacting atom loses a halogen on the way, so the path doesn't end in the named product. The bond may stay as a dative one, so this is an addition across it."}, {"member": "Cl", "note": "Its own record lists a doubt. The bond may stay as a dative one, so this is an addition across it.", "r²SCAN+rVV10": 1.56, "CCSD(T) on a cluster": 1.83, "HSE06-D3(BJ)": 1.71, "rev-vdW-DF2": 1.53, "RPBE": 1.87, "ωB97M-V on a cluster": 1.71}, {"member": "H", "note": "Its own record lists a doubt. The bond may stay as a dative one, so this is an addition across it.", "r²SCAN+rVV10": 1.19, "CCSD(T) on a cluster": 1.34, "HSE06-D3(BJ)": 1.22, "rev-vdW-DF2": 1.12, "RPBE": 1.17, "ωB97M-V on a cluster": 1.22}], "agreement": {"margin": 0.03, "all methods but RPBE and ωB97M-V on a cluster and CCSD(T) on a cluster": {"on_each_member's_sign": {"agree": 7, "disagree": 0}, "on_each_pair's_order": {"agree": 20, "disagree": 0, "too_close_to_tell": 1}}, "all methods": {"on_each_member's_sign": {"agree": 7, "disagree": 0}, "on_each_pair's_order": {"agree": 19, "disagree": 0, "too_close_to_tell": 2}}, "HSE06-D3(BJ) against r²SCAN+rVV10": {"on_each_member's_sign": {"agree": 7, "disagree": 0}, "on_each_pair's_order": {"agree": 20, "disagree": 0, "too_close_to_tell": 1}, "mean_difference": 0.107, "mean_absolute_difference_as_percent_of_the_mean_size": 6.8, "mean_absolute_difference_in_changes_between_members_as_percent_of_their_mean_size": 12.9}, "rev-vdW-DF2 against r²SCAN+rVV10": {"on_each_member's_sign": {"agree": 7, "disagree": 0}, "on_each_pair's_order": {"agree": 21, "disagree": 0}, "mean_difference": -0.0243, "mean_absolute_difference_as_percent_of_the_mean_size": 1.7, "mean_absolute_difference_in_changes_between_members_as_percent_of_their_mean_size": 6.7}, "RPBE against r²SCAN+rVV10": {"on_each_member's_sign": {"agree": 7, "disagree": 0}, "on_each_pair's_order": {"agree": 20, "disagree": 0, "too_close_to_tell": 1}, "mean_difference": 0.219, "mean_absolute_difference_as_percent_of_the_mean_size": 14.3, "mean_absolute_difference_in_changes_between_members_as_percent_of_their_mean_size": 38.4}, "ωB97M-V on a cluster against r²SCAN+rVV10": {"on_each_member's_sign": {"agree": 7, "disagree": 0}, "on_each_pair's_order": {"agree": 20, "disagree": 0, "too_close_to_tell": 1}, "mean_difference": 0.0771, "mean_absolute_difference_as_percent_of_the_mean_size": 4.9, "mean_absolute_difference_in_changes_between_members_as_percent_of_their_mean_size": 11.8}, "CCSD(T) on a cluster against r²SCAN+rVV10": {"on_each_member's_sign": {"agree": 5, "disagree": 0}, "on_each_pair's_order": {"agree": 10, "disagree": 0}, "mean_difference": 0.202, "mean_absolute_difference_as_percent_of_the_mean_size": 14.7, "mean_absolute_difference_in_changes_between_members_as_percent_of_their_mean_size": 29.0}}}, {"quantity": "the largest rise on the whole way from the reactants to the products, any desorption included, in eV", "methods_and_checks": ["Plane-wave PAW DFT on slabs in VASP 6.6.1, with no zero-point terms. A learned potential proposed the structures, r²SCAN+rVV10 converged them, and any other method is a single point on those. Where 17 saddles from the same search were set against experiments, mostly for small molecules on silicon and metals, r²SCAN+rVV10's energy from the gas was off by 0.38 eV on average (70% of their mean size), and too low in 16. Against seven measured activation energies of eliminations from silanes, halodisilanes and germanes in the gas, r²SCAN+rVV10 with zero-point terms was off by 0.18 eV on average (8%), and missed our mark on the changes between like reactions (0.28 eV off, or about 100% of their mean size). On those molecules ωB97M-V (7%) and CCSD(T) (5%) met our marks. The highest step of one atom's removal didn't predict the measured activation energies of eight whole etches of Si and SiO₂, and missed our mark. Three of those, all by halogens or their atoms, had a stage for which no path to a stable product was found, and the other five were off by 0.8 eV on average (about 80%). These checks, and any counts of repeated searches, are from calculations in our DFT code, another code. The quickest 26 of 28 steps that were searched afresh in both codes had the same sort of outcome, though in one a search found only a part of the path. Their r²SCAN+rVV10 barriers and other energies differed by a mean 0.018 eV (under 2%), and by at most 0.05 eV but for two reaction energies (0.13 and 0.28 eV), whose searches probably found different products. The other 2 weren't compared. RPBE has no dispersion term, so can put a state that dispersion binds, as it does a large adsorbed molecule, far too high. The methods' agreement is therefore also counted without it. A value “on a cluster” is a hybrid's on the slab, corrected to the named method on a cluster that is cut from it, and so isn't independent of that hybrid's."], "members": [{"member": "(CF₃)", "note": "Its own record lists a doubt. Its path passes a lower adduct in which the bond stays as a dative one (intermediate 1, 1.03 eV below the product in r²SCAN+rVV10), and like steps that are written as additions stop at that adduct.", "r²SCAN+rVV10": 2.05, "HSE06-D3(BJ)": 2.14, "rev-vdW-DF2": 2.02, "RPBE": 2.17, "ωB97M-V on a cluster": 2.11}, {"member": "(CH₃)", "note": "Its own record lists a doubt. The bond may stay as a dative one, so this is an addition across it.", "r²SCAN+rVV10": 1.39, "CCSD(T) on a cluster": 1.6, "HSE06-D3(BJ)": 1.53, "rev-vdW-DF2": 1.38, "RPBE": 1.71, "ωB97M-V on a cluster": 1.49}, {"member": "(OCH₃)", "note": "Its own record lists a doubt. The bond may stay as a dative one, so this is an addition across it.", "r²SCAN+rVV10": 1.45, "CCSD(T) on a cluster": 1.65, "HSE06-D3(BJ)": 1.55, "rev-vdW-DF2": 1.42, "RPBE": 1.68, "ωB97M-V on a cluster": 1.53}, {"member": "(OH)", "note": "Its own record lists a doubt. The bond may stay as a dative one, so this is an addition across it.", "r²SCAN+rVV10": 1.26, "CCSD(T) on a cluster": 1.44, "HSE06-D3(BJ)": 1.42, "rev-vdW-DF2": 1.27, "RPBE": 1.64, "ωB97M-V on a cluster": 1.35}, {"member": "(SH)", "note": "Its own record lists a doubt. Its path passes a lower adduct in which the bond stays as a dative one (intermediate 2, 0.52 eV below the product in r²SCAN+rVV10), and like steps that are written as additions stop at that adduct.", "r²SCAN+rVV10": 2.1, "HSE06-D3(BJ)": 2.18, "rev-vdW-DF2": 2.09, "RPBE": 2.29, "ωB97M-V on a cluster": 2.13}, {"member": "Br", "note": "The reacting atom loses a halogen on the way, so the path doesn't end in the named product. The bond may stay as a dative one, so this is an addition across it."}, {"member": "Cl", "note": "Its own record lists a doubt. The bond may stay as a dative one, so this is an addition across it.", "r²SCAN+rVV10": 1.56, "CCSD(T) on a cluster": 1.83, "HSE06-D3(BJ)": 1.71, "rev-vdW-DF2": 1.53, "RPBE": 1.87, "ωB97M-V on a cluster": 1.71}, {"member": "H", "note": "Its own record lists a doubt. The bond may stay as a dative one, so this is an addition across it.", "r²SCAN+rVV10": 1.19, "CCSD(T) on a cluster": 1.34, "HSE06-D3(BJ)": 1.22, "rev-vdW-DF2": 1.12, "RPBE": 1.17, "ωB97M-V on a cluster": 1.22}], "agreement": {"margin": 0.03, "all methods but RPBE and ωB97M-V on a cluster and CCSD(T) on a cluster": {"on_each_member's_sign": {"agree": 7, "disagree": 0}, "on_each_pair's_order": {"agree": 20, "disagree": 0, "too_close_to_tell": 1}}, "all methods": {"on_each_member's_sign": {"agree": 7, "disagree": 0}, "on_each_pair's_order": {"agree": 19, "disagree": 0, "too_close_to_tell": 2}}, "HSE06-D3(BJ) against r²SCAN+rVV10": {"on_each_member's_sign": {"agree": 7, "disagree": 0}, "on_each_pair's_order": {"agree": 20, "disagree": 0, "too_close_to_tell": 1}, "mean_difference": 0.107, "mean_absolute_difference_as_percent_of_the_mean_size": 6.8, "mean_absolute_difference_in_changes_between_members_as_percent_of_their_mean_size": 12.9}, "rev-vdW-DF2 against r²SCAN+rVV10": {"on_each_member's_sign": {"agree": 7, "disagree": 0}, "on_each_pair's_order": {"agree": 21, "disagree": 0}, "mean_difference": -0.0243, "mean_absolute_difference_as_percent_of_the_mean_size": 1.7, "mean_absolute_difference_in_changes_between_members_as_percent_of_their_mean_size": 6.7}, "RPBE against r²SCAN+rVV10": {"on_each_member's_sign": {"agree": 7, "disagree": 0}, "on_each_pair's_order": {"agree": 20, "disagree": 0, "too_close_to_tell": 1}, "mean_difference": 0.219, "mean_absolute_difference_as_percent_of_the_mean_size": 14.3, "mean_absolute_difference_in_changes_between_members_as_percent_of_their_mean_size": 38.4}, "ωB97M-V on a cluster against r²SCAN+rVV10": {"on_each_member's_sign": {"agree": 7, "disagree": 0}, "on_each_pair's_order": {"agree": 20, "disagree": 0, "too_close_to_tell": 1}, "mean_difference": 0.0771, "mean_absolute_difference_as_percent_of_the_mean_size": 4.9, "mean_absolute_difference_in_changes_between_members_as_percent_of_their_mean_size": 11.8}, "CCSD(T) on a cluster against r²SCAN+rVV10": {"on_each_member's_sign": {"agree": 5, "disagree": 0}, "on_each_pair's_order": {"agree": 10, "disagree": 0}, "mean_difference": 0.202, "mean_absolute_difference_as_percent_of_the_mean_size": 14.7, "mean_absolute_difference_in_changes_between_members_as_percent_of_their_mean_size": 29.0}}}, {"quantity": "the saddle's energy from the gas, in eV", "methods_and_checks": ["Plane-wave PAW DFT on slabs in VASP 6.6.1, with no zero-point terms. A learned potential proposed the structures, r²SCAN+rVV10 converged them, and any other method is a single point on those. Where 17 saddles from the same search were set against experiments, mostly for small molecules on silicon and metals, r²SCAN+rVV10's energy from the gas was off by 0.38 eV on average (70% of their mean size), and too low in 16. Against seven measured activation energies of eliminations from silanes, halodisilanes and germanes in the gas, r²SCAN+rVV10 with zero-point terms was off by 0.18 eV on average (8%), and missed our mark on the changes between like reactions (0.28 eV off, or about 100% of their mean size). On those molecules ωB97M-V (7%) and CCSD(T) (5%) met our marks. The highest step of one atom's removal didn't predict the measured activation energies of eight whole etches of Si and SiO₂, and missed our mark. Three of those, all by halogens or their atoms, had a stage for which no path to a stable product was found, and the other five were off by 0.8 eV on average (about 80%). These checks, and any counts of repeated searches, are from calculations in our DFT code, another code. The quickest 26 of 28 steps that were searched afresh in both codes had the same sort of outcome, though in one a search found only a part of the path. Their r²SCAN+rVV10 barriers and other energies differed by a mean 0.018 eV (under 2%), and by at most 0.05 eV but for two reaction energies (0.13 and 0.28 eV), whose searches probably found different products. The other 2 weren't compared. RPBE has no dispersion term, so can put a state that dispersion binds, as it does a large adsorbed molecule, far too high. The methods' agreement is therefore also counted without it. A value “on a cluster” is a hybrid's on the slab, corrected to the named method on a cluster that is cut from it, and so isn't independent of that hybrid's."], "members": [{"member": "(CF₃)", "note": "Its own record lists a doubt. Its path passes a lower adduct in which the bond stays as a dative one (intermediate 1, 1.03 eV below the product in r²SCAN+rVV10), and like steps that are written as additions stop at that adduct.", "r²SCAN+rVV10": 1.24, "HSE06-D3(BJ)": 1.4, "rev-vdW-DF2": 1.27, "RPBE": 1.73, "ωB97M-V on a cluster": 1.35}, {"member": "(CH₃)", "note": "Its own record lists a doubt. The bond may stay as a dative one, so this is an addition across it.", "r²SCAN+rVV10": 0.61, "CCSD(T) on a cluster": 0.89, "HSE06-D3(BJ)": 0.81, "rev-vdW-DF2": 0.65, "RPBE": 1.27, "ωB97M-V on a cluster": 0.76}, {"member": "(OCH₃)", "note": "Its own record lists a doubt. The bond may stay as a dative one, so this is an addition across it.", "r²SCAN+rVV10": 0.59, "CCSD(T) on a cluster": 0.89, "HSE06-D3(BJ)": 0.79, "rev-vdW-DF2": 0.61, "RPBE": 1.13, "ωB97M-V on a cluster": 0.75}, {"member": "(OH)", "note": "Its own record lists a doubt. The bond may stay as a dative one, so this is an addition across it.", "r²SCAN+rVV10": 0.53, "CCSD(T) on a cluster": 0.83, "HSE06-D3(BJ)": 0.74, "rev-vdW-DF2": 0.58, "RPBE": 1.2, "ωB97M-V on a cluster": 0.7}, {"member": "(SH)", "note": "Its own record lists a doubt. Its path passes a lower adduct in which the bond stays as a dative one (intermediate 2, 0.52 eV below the product in r²SCAN+rVV10), and like steps that are written as additions stop at that adduct.", "r²SCAN+rVV10": 1.35, "HSE06-D3(BJ)": 1.5, "rev-vdW-DF2": 1.4, "RPBE": 1.89, "ωB97M-V on a cluster": 1.44}, {"member": "Br", "note": "The reacting atom loses a halogen on the way, so the path doesn't end in the named product. The bond may stay as a dative one, so this is an addition across it."}, {"member": "Cl", "note": "Its own record lists a doubt. The bond may stay as a dative one, so this is an addition across it.", "r²SCAN+rVV10": 0.75, "CCSD(T) on a cluster": 1.07, "HSE06-D3(BJ)": 0.96, "rev-vdW-DF2": 0.76, "RPBE": 1.4, "ωB97M-V on a cluster": 0.94}, {"member": "H", "note": "Its own record lists a doubt. The bond may stay as a dative one, so this is an addition across it.", "r²SCAN+rVV10": 0.36, "CCSD(T) on a cluster": 0.62, "HSE06-D3(BJ)": 0.49, "rev-vdW-DF2": 0.35, "RPBE": 0.75, "ωB97M-V on a cluster": 0.48}], "agreement": {"margin": 0.03, "all methods but RPBE and ωB97M-V on a cluster and CCSD(T) on a cluster": {"on_each_member's_sign": {"agree": 7, "disagree": 0}, "on_each_pair's_order": {"agree": 19, "disagree": 0, "too_close_to_tell": 2}}, "all methods": {"on_each_member's_sign": {"agree": 7, "disagree": 0}, "on_each_pair's_order": {"agree": 19, "disagree": 1, "too_close_to_tell": 1}}, "HSE06-D3(BJ) against r²SCAN+rVV10": {"on_each_member's_sign": {"agree": 7, "disagree": 0}, "on_each_pair's_order": {"agree": 20, "disagree": 0, "too_close_to_tell": 1}, "mean_difference": 0.18, "mean_absolute_difference_as_percent_of_the_mean_size": 23.2, "mean_absolute_difference_in_changes_between_members_as_percent_of_their_mean_size": 8.8}, "rev-vdW-DF2 against r²SCAN+rVV10": {"on_each_member's_sign": {"agree": 7, "disagree": 0}, "on_each_pair's_order": {"agree": 19, "disagree": 0, "too_close_to_tell": 2}, "mean_difference": 0.0271, "mean_absolute_difference_as_percent_of_the_mean_size": 3.9, "mean_absolute_difference_in_changes_between_members_as_percent_of_their_mean_size": 6.2}, "RPBE against r²SCAN+rVV10": {"on_each_member's_sign": {"agree": 7, "disagree": 0}, "on_each_pair's_order": {"agree": 19, "disagree": 1, "too_close_to_tell": 1}, "mean_difference": 0.563, "mean_absolute_difference_as_percent_of_the_mean_size": 72.6, "mean_absolute_difference_in_changes_between_members_as_percent_of_their_mean_size": 28.4}, "ωB97M-V on a cluster against r²SCAN+rVV10": {"on_each_member's_sign": {"agree": 7, "disagree": 0}, "on_each_pair's_order": {"agree": 20, "disagree": 0, "too_close_to_tell": 1}, "mean_difference": 0.141, "mean_absolute_difference_as_percent_of_the_mean_size": 18.2, "mean_absolute_difference_in_changes_between_members_as_percent_of_their_mean_size": 10.1}, "CCSD(T) on a cluster against r²SCAN+rVV10": {"on_each_member's_sign": {"agree": 5, "disagree": 0}, "on_each_pair's_order": {"agree": 9, "disagree": 0, "too_close_to_tell": 1}, "mean_difference": 0.292, "mean_absolute_difference_as_percent_of_the_mean_size": 51.4, "mean_absolute_difference_in_changes_between_members_as_percent_of_their_mean_size": 16.3}}}, {"quantity": "the adsorption energy, in eV", "methods_and_checks": ["Plane-wave PAW DFT on slabs in VASP 6.6.1, with no zero-point terms. A learned potential proposed the structures, r²SCAN+rVV10 converged them, and any other method is a single point on those. Where 17 saddles from the same search were set against experiments, mostly for small molecules on silicon and metals, r²SCAN+rVV10's energy from the gas was off by 0.38 eV on average (70% of their mean size), and too low in 16. Against seven measured activation energies of eliminations from silanes, halodisilanes and germanes in the gas, r²SCAN+rVV10 with zero-point terms was off by 0.18 eV on average (8%), and missed our mark on the changes between like reactions (0.28 eV off, or about 100% of their mean size). On those molecules ωB97M-V (7%) and CCSD(T) (5%) met our marks. The highest step of one atom's removal didn't predict the measured activation energies of eight whole etches of Si and SiO₂, and missed our mark. Three of those, all by halogens or their atoms, had a stage for which no path to a stable product was found, and the other five were off by 0.8 eV on average (about 80%). These checks, and any counts of repeated searches, are from calculations in our DFT code, another code. The quickest 26 of 28 steps that were searched afresh in both codes had the same sort of outcome, though in one a search found only a part of the path. Their r²SCAN+rVV10 barriers and other energies differed by a mean 0.018 eV (under 2%), and by at most 0.05 eV but for two reaction energies (0.13 and 0.28 eV), whose searches probably found different products. The other 2 weren't compared. RPBE has no dispersion term, so can put a state that dispersion binds, as it does a large adsorbed molecule, far too high. The methods' agreement is therefore also counted without it. A value “on a cluster” is a hybrid's on the slab, corrected to the named method on a cluster that is cut from it, and so isn't independent of that hybrid's."], "members": [{"member": "(CF₃)", "note": "Its own record lists a doubt. Its path passes a lower adduct in which the bond stays as a dative one (intermediate 1, 1.03 eV below the product in r²SCAN+rVV10), and like steps that are written as additions stop at that adduct.", "r²SCAN+rVV10": -0.81, "HSE06-D3(BJ)": -0.74, "rev-vdW-DF2": -0.76, "RPBE": -0.44, "ωB97M-V on a cluster": -0.76}, {"member": "(CH₃)", "note": "Its own record lists a doubt. The bond may stay as a dative one, so this is an addition across it.", "r²SCAN+rVV10": -0.79, "CCSD(T) on a cluster": -0.71, "HSE06-D3(BJ)": -0.72, "rev-vdW-DF2": -0.73, "RPBE": -0.44, "ωB97M-V on a cluster": -0.73}, {"member": "(OCH₃)", "note": "Its own record lists a doubt. The bond may stay as a dative one, so this is an addition across it.", "r²SCAN+rVV10": -0.86, "CCSD(T) on a cluster": -0.76, "HSE06-D3(BJ)": -0.76, "rev-vdW-DF2": -0.81, "RPBE": -0.54, "ωB97M-V on a cluster": -0.78}, {"member": "(OH)", "note": "Its own record lists a doubt. The bond may stay as a dative one, so this is an addition across it.", "r²SCAN+rVV10": -0.73, "CCSD(T) on a cluster": -0.62, "HSE06-D3(BJ)": -0.67, "rev-vdW-DF2": -0.69, "RPBE": -0.44, "ωB97M-V on a cluster": -0.65}, {"member": "(SH)", "note": "Its own record lists a doubt. Its path passes a lower adduct in which the bond stays as a dative one (intermediate 2, 0.52 eV below the product in r²SCAN+rVV10), and like steps that are written as additions stop at that adduct.", "r²SCAN+rVV10": -0.74, "HSE06-D3(BJ)": -0.68, "rev-vdW-DF2": -0.69, "RPBE": -0.4, "ωB97M-V on a cluster": -0.69}, {"member": "Br", "note": "Its own record lists a doubt. The bond may stay as a dative one, so this is an addition across it.", "r²SCAN+rVV10": -0.82, "CCSD(T) on a cluster": -0.75, "HSE06-D3(BJ)": -0.76, "rev-vdW-DF2": -0.77, "RPBE": -0.47, "ωB97M-V on a cluster": -0.77}, {"member": "Cl", "note": "Its own record lists a doubt. The bond may stay as a dative one, so this is an addition across it.", "r²SCAN+rVV10": -0.82, "CCSD(T) on a cluster": -0.75, "HSE06-D3(BJ)": -0.75, "rev-vdW-DF2": -0.77, "RPBE": -0.47, "ωB97M-V on a cluster": -0.77}, {"member": "H", "note": "Its own record lists a doubt. The bond may stay as a dative one, so this is an addition across it.", "r²SCAN+rVV10": -0.83, "CCSD(T) on a cluster": -0.72, "HSE06-D3(BJ)": -0.73, "rev-vdW-DF2": -0.77, "RPBE": -0.42, "ωB97M-V on a cluster": -0.74}], "agreement": {"margin": 0.03, "all methods but RPBE and ωB97M-V on a cluster and CCSD(T) on a cluster": {"on_each_member's_sign": {"agree": 8, "disagree": 0}, "on_each_pair's_order": {"agree": 13, "disagree": 0, "too_close_to_tell": 15}}, "all methods": {"on_each_member's_sign": {"agree": 8, "disagree": 0}, "on_each_pair's_order": {"agree": 7, "disagree": 1, "too_close_to_tell": 20}}, "HSE06-D3(BJ) against r²SCAN+rVV10": {"on_each_member's_sign": {"agree": 8, "disagree": 0}, "on_each_pair's_order": {"agree": 13, "disagree": 0, "too_close_to_tell": 15}, "mean_difference": 0.0737, "mean_absolute_difference_as_percent_of_the_mean_size": 9.2, "mean_absolute_difference_in_changes_between_members_as_percent_of_their_mean_size": 34.9}, "rev-vdW-DF2 against r²SCAN+rVV10": {"on_each_member's_sign": {"agree": 8, "disagree": 0}, "on_each_pair's_order": {"agree": 17, "disagree": 0, "too_close_to_tell": 11}, "mean_difference": 0.0512, "mean_absolute_difference_as_percent_of_the_mean_size": 6.4, "mean_absolute_difference_in_changes_between_members_as_percent_of_their_mean_size": 13.0}, "RPBE against r²SCAN+rVV10": {"on_each_member's_sign": {"agree": 8, "disagree": 0}, "on_each_pair's_order": {"agree": 10, "disagree": 0, "too_close_to_tell": 18}, "mean_difference": 0.347, "mean_absolute_difference_as_percent_of_the_mean_size": 43.4, "mean_absolute_difference_in_changes_between_members_as_percent_of_their_mean_size": 76.7}, "ωB97M-V on a cluster against r²SCAN+rVV10": {"on_each_member's_sign": {"agree": 8, "disagree": 0}, "on_each_pair's_order": {"agree": 13, "disagree": 0, "too_close_to_tell": 15}, "mean_difference": 0.0637, "mean_absolute_difference_as_percent_of_the_mean_size": 8.0, "mean_absolute_difference_in_changes_between_members_as_percent_of_their_mean_size": 36.3}, "CCSD(T) on a cluster against r²SCAN+rVV10": {"on_each_member's_sign": {"agree": 6, "disagree": 0}, "on_each_pair's_order": {"agree": 6, "disagree": 0, "too_close_to_tell": 9}, "mean_difference": 0.09, "mean_absolute_difference_as_percent_of_the_mean_size": 11.1, "mean_absolute_difference_in_changes_between_members_as_percent_of_their_mean_size": 44.2}}}, {"quantity": "the reaction energy, in eV", "methods_and_checks": ["Plane-wave PAW DFT on slabs in VASP 6.6.1, with no zero-point terms. A learned potential proposed the structures, r²SCAN+rVV10 converged them, and any other method is a single point on those. Where 17 saddles from the same search were set against experiments, mostly for small molecules on silicon and metals, r²SCAN+rVV10's energy from the gas was off by 0.38 eV on average (70% of their mean size), and too low in 16. Against seven measured activation energies of eliminations from silanes, halodisilanes and germanes in the gas, r²SCAN+rVV10 with zero-point terms was off by 0.18 eV on average (8%), and missed our mark on the changes between like reactions (0.28 eV off, or about 100% of their mean size). On those molecules ωB97M-V (7%) and CCSD(T) (5%) met our marks. The highest step of one atom's removal didn't predict the measured activation energies of eight whole etches of Si and SiO₂, and missed our mark. Three of those, all by halogens or their atoms, had a stage for which no path to a stable product was found, and the other five were off by 0.8 eV on average (about 80%). These checks, and any counts of repeated searches, are from calculations in our DFT code, another code. The quickest 26 of 28 steps that were searched afresh in both codes had the same sort of outcome, though in one a search found only a part of the path. Their r²SCAN+rVV10 barriers and other energies differed by a mean 0.018 eV (under 2%), and by at most 0.05 eV but for two reaction energies (0.13 and 0.28 eV), whose searches probably found different products. The other 2 weren't compared. RPBE has no dispersion term, so can put a state that dispersion binds, as it does a large adsorbed molecule, far too high. The methods' agreement is therefore also counted without it. A value “on a cluster” is a hybrid's on the slab, corrected to the named method on a cluster that is cut from it, and so isn't independent of that hybrid's."], "members": [{"member": "(CF₃)", "note": "Its own record lists a doubt. Its path passes a lower adduct in which the bond stays as a dative one (intermediate 1, 1.03 eV below the product in r²SCAN+rVV10), and like steps that are written as additions stop at that adduct.", "r²SCAN+rVV10": 1.2, "HSE06-D3(BJ)": 1.34, "rev-vdW-DF2": 1.24, "RPBE": 1.67, "ωB97M-V on a cluster": 1.32}, {"member": "(CH₃)", "note": "Its own record lists a doubt. The bond may stay as a dative one, so this is an addition across it. It's to the lowest product found. The path's own is +0.44 eV in r²SCAN+rVV10. ", "r²SCAN+rVV10": 0.32, "HSE06-D3(BJ)": 0.51, "rev-vdW-DF2": 0.41, "RPBE": 0.91}, {"member": "(OCH₃)", "note": "Its own record lists a doubt. The bond may stay as a dative one, so this is an addition across it. It's to the lowest product found. The path's own is +0.31 eV in r²SCAN+rVV10. ", "r²SCAN+rVV10": 0.08, "HSE06-D3(BJ)": 0.28, "rev-vdW-DF2": 0.16, "RPBE": 0.61}, {"member": "(OH)", "note": "Its own record lists a doubt. The bond may stay as a dative one, so this is an addition across it. It's to the lowest product found. The path's own is +0.33 eV in r²SCAN+rVV10. ", "r²SCAN+rVV10": 0.26, "HSE06-D3(BJ)": 0.46, "rev-vdW-DF2": 0.35, "RPBE": 0.87}, {"member": "(SH)", "note": "Its own record lists a doubt. Its path passes a lower adduct in which the bond stays as a dative one (intermediate 2, 0.52 eV below the product in r²SCAN+rVV10), and like steps that are written as additions stop at that adduct. It's to the lowest product found. The path's own is +1.31 eV in r²SCAN+rVV10. The lowest product also has Si85–N100 formed, which its energy includes.", "r²SCAN+rVV10": 1.2, "HSE06-D3(BJ)": 1.34, "rev-vdW-DF2": 1.24, "RPBE": 1.69}, {"member": "Br", "note": "Other bonds changed too, so its value isn't this step's. The bond may stay as a dative one, so this is an addition across it."}, {"member": "Cl", "note": "Its own record lists a doubt. The bond may stay as a dative one, so this is an addition across it. It's to the lowest product found. The path's own is +0.17 eV in r²SCAN+rVV10.", "r²SCAN+rVV10": 0.12, "HSE06-D3(BJ)": 0.3, "rev-vdW-DF2": 0.17, "RPBE": 0.72}, {"member": "H", "note": "Its own record lists a doubt. The bond may stay as a dative one, so this is an addition across it. It's to the lowest product found. The path's own is -0.02 eV in r²SCAN+rVV10.", "r²SCAN+rVV10": -0.09, "HSE06-D3(BJ)": 0.02, "rev-vdW-DF2": -0.04, "RPBE": 0.37}], "agreement": {"margin": 0.03, "all methods but RPBE and ωB97M-V on a cluster": {"on_each_member's_sign": {"agree": 6, "disagree": 0, "too_close_to_tell": 1}, "on_each_pair's_order": {"agree": 19, "disagree": 0, "too_close_to_tell": 2}}, "all methods": {"on_each_member's_sign": {"agree": 6, "disagree": 1}, "on_each_pair's_order": {"agree": 19, "disagree": 0, "too_close_to_tell": 2}}, "HSE06-D3(BJ) against r²SCAN+rVV10": {"on_each_member's_sign": {"agree": 6, "disagree": 0, "too_close_to_tell": 1}, "on_each_pair's_order": {"agree": 19, "disagree": 0, "too_close_to_tell": 2}, "mean_difference": 0.166, "mean_absolute_difference_as_percent_of_the_mean_size": 35.5, "mean_absolute_difference_in_changes_between_members_as_percent_of_their_mean_size": 7.0}, "rev-vdW-DF2 against r²SCAN+rVV10": {"on_each_member's_sign": {"agree": 7, "disagree": 0}, "on_each_pair's_order": {"agree": 19, "disagree": 0, "too_close_to_tell": 2}, "mean_difference": 0.0629, "mean_absolute_difference_as_percent_of_the_mean_size": 13.5, "mean_absolute_difference_in_changes_between_members_as_percent_of_their_mean_size": 4.4}, "RPBE against r²SCAN+rVV10": {"on_each_member's_sign": {"agree": 6, "disagree": 1}, "on_each_pair's_order": {"agree": 20, "disagree": 0, "too_close_to_tell": 1}, "mean_difference": 0.536, "mean_absolute_difference_as_percent_of_the_mean_size": 114.7, "mean_absolute_difference_in_changes_between_members_as_percent_of_their_mean_size": 12.8}}}]}